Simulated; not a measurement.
{"formula": "Ca2ScAlSe5", "space_group": "Cmc2_1", "property": "spin–orbit splittings at the band edges", "method": {"name": "r²SCAN with spin–orbit coupling", "program": "dft", "known_error": "In our tests on 11 semiconductors with no atom heavier than tellurium, r²SCAN's split-off energies were typically 5% under the measured ones (in Carrier and Wei, arXiv:cond-mat/0403409), while its gaps are usually too narrow, and its spin splittings have had only one test against measurement (Sakano et al., arXiv:1205.3005)."}, "notes": ["The bands, and so the gap, were made self-consistent with spin–orbit coupling, with no atom moved.", "Coordinates of k are in the reciprocal axes of the conventional cell.", "The remaining notes are on the crystal's structure and ground state.", "The gap in r²SCAN is typically 20 to 30% too narrow, by our tests."], "caution": "Some of these results are doubtful; see the notes after them.", "values": {"r²SCAN_gap_without_the_coupling_eV": 1.81, "r²SCAN_gap_with_the_coupling_eV": 1.73, "valence_top_at": "Γ", "conduction_bottom_at": "zone-boundary point k = (0, 1, 0)", "valence_spin_splitting_meV": 0, "valence_spin_splitting_coefficient_α_eV_Å": "under 0.05", "conduction_spin_splitting_meV": 0, "conduction_spin_splitting_coefficient_α_eV_Å": "under 0.05"}, "structure": {"cell": {"a": 3.927, "b": 17.604, "c": 12.599}, "sites": [["Ca", "4a", 0, 0.1137, 0], ["Ca", "4a", 0, 0.1291, 0.351], ["Sc", "4a", 0, 0.2094, 0.6434], ["Al", "4a", 0, 0.4393, 0.2423], ["Se", "4a", 0, 0.0474, 0.6325], ["Se", "4a", 0, 0.2888, -0.0012], ["Se", "4a", 0, 0.309, 0.2967], ["Se", "4a", 0, 0.3573, 0.6699], ["Se", "4a", 0, 0.4977, 0.9044]], "relaxed_in": "r²SCAN", "starting_structure": "a calculated one from the Alexandria database"}, "ground_state": {"method": "r²SCAN", "program": "dft", "energy_above_hull_meV_per_atom": 34, "magnetic_order": "none"}, "notes_on_the_results": {"notes": ["Without the coupling, the valence edge at Γ has three levels within 116 meV. With it, the second pair of levels there lies 50 meV lower than the first, and the third 323 meV lower. The closest fit to one threefold level has a split-off energy of 287 meV. That doesn't count as a value, since without the coupling another level lies only 285 meV beyond them, and may be among those pairs.", "Without the coupling, the conduction edge isn't a threefold level that lies clear of the other bands, so it gets no split-off energy.", "Spins at the valence edge: the band's two branches lie within 1 meV of each other. Near Γ they have no splitting that is linear in k, or one with a coefficient under 0.05 eV Å. The fit gives about 0.033, which is too small to be resolved here.", "Spins at the conduction edge: the band's two branches lie within 1 meV of each other. Near the zone-boundary point k = (0, 1, 0) they have no splitting that is linear in k, or one with a coefficient under 0.05 eV Å. The fit gives about 0.021, which is too small to be resolved here."]}, "run_times": {"this_property": ["r²SCAN+SOC single point with band energies (18 atoms, 24 k-points, with a search for the band edges over many further k-points): 1.9 min on 16 vCPUs (AMD EPYC)."]}}